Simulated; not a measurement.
{"fragment": "CH3CH(CH3)OH", "formula": "C3H8O", "covered_by": "PhMe*, 2 in the cell, or 1.1 a nm²", "abbreviations": {"PhMe": "toluene, C7H8"}, "face": "Mo(110)", "about": "Part of a network of reactions for the thermal atomic layer deposition of Mo on itself. The slab was cut from the crystal at rev-vdW-DF2's lattice (a = 3.149 Å), and is 6.7 Å thick, with its lowest 50% of atoms held. In rev-vdW-DF2's tests of this slab with Cl, CO and an adatom, a finer k-mesh than the energies' moved an energy of adsorption by up to 0.03 eV (1.5%), a wider cell (where the site was the same) by 0.02 eV (0.8%), and more held layers by 0.02 eV (0.9%), where the percentages are of those energies' mean size. ", "method": "Plane-wave PAW DFT in our DFT code. rev-vdW-DF2 made the structures and vibrations, from starts that learned potentials proposed, and r²SCAN+rVV10, optB88-vdW and RPBE are single points on those structures. optB88-vdW is close kin to rev-vdW-DF2, so their agreement shows little. RPBE has no dispersion, so it binds large fragments too weakly, to the slab and to each other. A star marks what is adsorbed. Energies are electronic, with no zero-point energy unless they say so. PET-MAD ran with D3 dispersion. The slab is Mo100, with its lowest 50 atoms held, in a cell of 1.75 nm² by 25 Å, with a dipole correction. Its k-mesh is 2×2 shifted for structures and 3×3 for energies, which are extrapolated from a Gaussian smearing of 0.2 eV. Each energy had a search for lower electronic states. rev-vdW-DF2's also tested for a magnet, and the other methods have spin only where it found one. In a bond or a structure the slab's atoms are marked (s) and the layer's (l), and z is from the slab's highest atom under the layer alone. Atoms count as bonded within 1.22 times the sum of their covalent radii plus 0.1 Å, and hollows of different stacking aren't told apart. Wavenumbers are with the slab held still, so by the reduced mass the stretch of a bond to one of its atoms is too low, by up to about half where that atom is much the lighter. The layer is held still too, so the stretch of a heavy atom's bond to one of its light atoms can be several times too low. The layer's copies are spectators, and whatever the equation names is added to them. Every structure has that same count, which stay whole on the slab but are arranged anew, and its energy is taken against the layer alone, as its own search arranged it, which needn't be the lowest way. What is added can squeeze the spectators into the rest of a small cell, which can cost more than on a wide face at this coverage. Only a metal atom that is added, bare or in a complex, may bond to spectators, and not if one of its ligands is their like. Any other bond to one counts as another species, and so as another step. Whether such a layer would form, or last at a process's temperature, isn't tested here.", "the_layer_alone_in_rev-vdW-DF2": {"copies_by_their_bonds": {"C to 1 Mo (×3); C to 2 Mo (×2); C to 3 Mo": 2}}, "known_errors": ["Against 9 binding energies of H, O and small molecules on Ru, Rh and Ir, derived from measurements, the mean absolute error was 0.33 eV (29% of the mean size) in rev-vdW-DF2, 0.49 (43%) in r²SCAN+rVV10, 0.33 (29%) in optB88-vdW and 0.29 (25%) in RPBE. In rev-vdW-DF2, all of them were too strong. RPBE's error is mostly that of NH₃ and two alkanes, which it binds too weakly or not at all. In rev-vdW-DF2, 7 differences between them of over 0.2 eV (0.61 on average) were 25% off, and 100% had the right sign. So rev-vdW-DF2 missed our pass mark (0.2 eV and 25%, with differences under 50% off and 85% right in sign). Trends between faces are barely tested. No measured case had a halogen, a precursor or a large ligand, or was on Mo or a compound.", "That check is of clean faces. Among spectators only two values were checked, water's binding among O on Ru and CO's barrier to burning among O on Rh (with 0.44 of a layer, against the measured 0.5), and the mean absolute error was 0.18 eV (20% of the mean size) in rev-vdW-DF2, 0.33 (37%) in r²SCAN+rVV10, 0.18 (21%) in optB88-vdW and 0.27 (30%) in RPBE. These are too few for a pass.", "A lower arrangement may exist. A fragment that is no step's reactant has seldom had such a start.", "Of 161 random states and tops on covered faces, a search twice as long from another seed found one lower by over 0.1 eV for 29 (18%), by 1.12 eV at most, and only a higher one for 25. It found one for 1 of the 2 that had none.", "In 14 random cases with no spin in the narrower cells, VASP's r²SCAN+rVV10 gave the saddles' heights over their two ends within 0.008 eV of this program's on average (1.0% of their mean size), and 0.04 eV at worst."], "search": "The learned potential PET-MAD relaxed 73 starts, and then 32 changes to the lowest. Another learned potential relaxed the lowest again. DFT relaxed 4 of the proposed structures.", "reaction": "CH3CH(CH3)OH(g) → CH3CH(CH3)OH*", "its_energy_eV": {"covered": {"rev-vdW-DF2": -0.91, "r²SCAN+rVV10": -1.02, "optB88-vdW": -0.99, "RPBE": -0.06, "range": "0.96 eV, 129% of their mean size (0.11 eV without RPBE)", "signs": "agree"}, "clean": {"rev-vdW-DF2": -1.03, "r²SCAN+rVV10": -1.19, "optB88-vdW": -1.08, "RPBE": -0.13}}, "rise_from_the_clean_face_eV": {"rev-vdW-DF2": 0.12, "r²SCAN+rVV10": 0.17, "optB88-vdW": 0.09, "RPBE": 0.08, "range": "0.09 eV, 78% of their mean size (0.08 eV without RPBE)", "signs": "agree"}, "in_rev-vdW-DF2": {"bonded": "O to 1 Mo", "bonded_on_the_clean_face": "O to 2 Mo", "bonds_to_the_slab_Å": {"O11–Mo(s)": [2.29]}, "own_bonds_Å": {"C1–C5": 1.51, "C5–C7": 1.51, "C5–O11": 1.47}, "bader_charge_e": -0.08, "bader_charges_e": {"C1": 0.01, "C5": 0.42, "C7": 0.02, "O11": -1.09}, "work_function_eV": {"the_layer_alone": 3.99, "with_it": 3.62}, "wavenumbers_cm-1": "49 51 71 97 126 179 234 273 365 404 466 507 773 889 906 923 1052 1083 1153 1201 1296 1328 1352 1365 1422 1426 1439 1448 2767 2915 2930 2985 2996 3012 3017 3369", "to_the_nearest_spectators_Å": ["H9–H(l) 2.55", "H6–H(l) 2.96"], "structure_Å": "C1 0.00 0.00 4.13; H2 0.95 0.31 3.65; H3 0.20 -0.89 4.74; H4 -0.35 0.80 4.79; C5 -1.05 -0.32 3.08; H6 -0.64 -1.10 2.39; C7 -2.38 -0.77 3.63; H8 -2.25 -1.71 4.19; H9 -3.09 -0.96 2.81; H10 -2.80 0.00 4.30; O11 -1.29 0.87 2.25; H12 -0.48 1.44 2.23; Mo(s) -1.52 0.85 -0.03; H(l) -4.47 1.07 2.14; H(l) 1.99 -2.44 2.65"}, "notes": ["Some of the clean face's values are from a cell of another width."], "run_times": ["a search for a fragment's layers with the learned potential PET-MAD (175 atoms): 1,630 s on 16 vCPUs (AMD EPYC).", "anneals by molecular dynamics, and relaxations with a learned potential, and not DFT (130 atoms): 56 s on one shared H100.", "relaxations with a learned potential, and not DFT, 2 runs (130 to 142 atoms): 1 to 2 s each on one shared H100.", "rev-vdW-DF2 relaxation of a slab in our DFT code, 8 runs (130 to 142 atoms): 280 to 904 s each on 16 vCPUs (AMD EPYC, Intel Xeon).", "rev-vdW-DF2 single point on a slab in our DFT code, with a search for lower electronic states, 3 runs (130 to 142 atoms): 67 to 724 s each on 16 vCPUs (AMD EPYC).", "a search for a fragment's poses with the learned potential PET-MAD (112 atoms): 596 s on 16 vCPUs (AMD EPYC).", "a search for a fragment's poses among spectators with the learned potential PET-MAD (142 atoms): 510 s on 16 vCPUs (Intel Xeon).", "r²SCAN+rVV10 single point on a slab in our DFT code, with a search for lower electronic states, 2 runs (130 to 142 atoms): 367 to 631 s each on 16 vCPUs (AMD EPYC, Intel Xeon).", "optB88-vdW single point on a slab in our DFT code, with a search for lower electronic states, 2 runs (130 to 142 atoms): 108 to 243 s each on 16 vCPUs (AMD EPYC, Intel Xeon).", "RPBE single point on a slab in our DFT code, with a search for lower electronic states, 2 runs (130 to 142 atoms): 94 to 120 s each on 16 vCPUs (AMD EPYC, Intel Xeon).", "rev-vdW-DF2 force constants of an adsorbate by finite differences in our DFT code, 2 runs (142 atoms): 1,194 to 2,109 s each on 16 vCPUs (AMD EPYC, Intel Xeon)."]}